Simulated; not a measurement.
{"formula": "Ca3Cu6Al2", "space_group": "Im-3m", "property": "orbital make-up of the electronic states", "method": {"name": "r²SCAN, with Löwdin's projections of the states", "program": "our DFT code", "known_error": "In our tests on 61 crystals, our DFT code and VASP agreed within 0.05 eV on a centre and 1 point on a share nine times in ten, but another choice of orbitals often changes a share by 10 to 60% of itself, and typically moves a centre by 0.1 eV, or by 0.3 for an early metal's d and 0.7 for a metal's p."}, "notes": ["Our DFT code projects the states on free atoms' orbitals, made orthogonal by Löwdin's method, and our own script averages over energy, so counts and shares are approximate.", "A shell's centre is the mean energy of the middle 80% of its filled states, over all its element's atoms, and its marks are the means around their 10% and 90% points. Its count includes its share of the bonds, so a formally empty shell has one too.", "Energies are from the Fermi level, and states are counted down to −12 eV, or −17 for Al 3p. A shell may have gaps between its marks, so its centre is a mean and needn't be a level. Weight in a distant band can pull a mark far out, and the centre too.", "Densities of states are of both spins, and are converged to about 5%, except beside narrow peaks and in dips. Those at the Fermi level are averaged over about 0.1 eV, so beside a steep edge they take in its tail.", "The rest of the states lies in shells that aren't named, such as most elements' outer s, or in no orbital, as between the atoms. Most metals' empty p shells aren't projected on, so their neighbours' counts and shares take in part of that weight.", "The empty d shell of Ca is projected on for the shares, and not for the counts.", "The d shell of Ca is wide enough to take in part of the neighbours' states, so its weight at the Fermi level can be too high."], "values": {"filled_shells": {"Cu 3d": {"electrons_per_atom": 9.8, "centre_eV": -3.24, "lower_mark_eV": -4.0, "upper_mark_eV": -2.5}, "Al 3p": {"electrons_per_atom": 3.1, "centre_eV": -2.59, "lower_mark_eV": -5.3, "upper_mark_eV": -0.3}}, "states_at_the_fermi_level_per_eV_per_atom": 0.56, "mean_states_per_eV_per_atom_in_ranges_from_the_fermi_level": {"−1.5 to 0 eV": 0.42, "−0.3 to 0 eV": 0.49, "0 to 0.3 eV": 0.53, "0 to 1.5 eV": 0.42}, "shares_at_the_fermi_level_percent": {"Al 3p": 35, "Ca 3d": 28, "Cu 3d": 12, "the rest": 25}, "states_at_the_fermi_level_per_eV_per_atom_of_its_element": {"Ca 3d": 0.57, "Cu 3d": 0.13, "Al 3p": 1.08}}, "structure": {"cell": {"a": 9.222}, "sites": [["Ca", "12e", 0.2913, 0, 0], ["Cu", "24h", 0, 0.3277, 0.3277], ["Al", "8c", 0.25, 0.25, 0.25]], "relaxed_in": "r²SCAN", "starting_structure": "a calculated one from the Alexandria database"}, "ground_state": {"method": "r²SCAN", "program": "our DFT code", "energy_above_hull_meV_per_atom": 48, "magnetic_order": "none"}, "notes_on_the_results": {"notes": ["Within 1.5 eV of the Fermi level the density of states, per eV and atom and averaged over about 0.1 eV, is highest (0.66) at +0.45 eV. It stays above half of that from −1.48 to +0.72 eV. Within 1.5 eV of the Fermi level it is lowest (0.16) at +0.95 eV."]}, "run_times": {"this_property": ["Our DFT code, r²SCAN single point with density of states, 2 runs (22 atoms, 6×6×6 k-mesh, 10×10×10 k-mesh for the density of states): 16 to 49 s each on 16 vCPUs.", "Of these, the runs added for the analysis of the shells (methods run: r²SCAN) used 4.3 vCPU-minutes.", "Of these, the runs added for the analysis of the Fermi level (methods run: r²SCAN) used 13 vCPU-minutes.", "A calculation may also rest on runs that weren't added for it."]}}